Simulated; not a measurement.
{"formula": "Y6CuZn5", "space_group": "Cmmm", "property": "orbital make-up of the electronic states", "method": {"name": "r²SCAN, with Löwdin's projections of the states", "program": "our DFT code", "known_error": "In our tests on 61 crystals, our DFT code and VASP agreed within 0.05 eV on a centre and 1 point on a share nine times in ten, but another choice of orbitals often changes a share by 10 to 60% of itself, and typically moves a centre by 0.1 eV, or by 0.3 for an early metal's d and 0.7 for a metal's p."}, "notes": ["Our DFT code projects the states on free atoms' orbitals, made orthogonal by Löwdin's method, and our own script averages over energy, so counts and shares are approximate.", "A shell's centre is the mean energy of the middle 80% of its filled states, over all its element's atoms, and its marks are the means around their 10% and 90% points. Its count includes its share of the bonds, so a formally empty shell has one too.", "In our tests against measurement (in arXiv:1505.05245 and arXiv:2007.11150), r²SCAN put the d states of Zn and Cd 1.6 to 3.2 eV too high.", "Energies are from the Fermi level, and states are counted down to −12 eV, or −17 for Y 4d and Zn 3d. A shell may have gaps between its marks, so its centre is a mean and needn't be a level. Weight in a distant band can pull a mark far out, and the centre too.", "Densities of states are of both spins, and are converged to about 5%, except beside narrow peaks and in dips. Those at the Fermi level are averaged over about 0.1 eV, so beside a steep edge they take in its tail.", "The rest of the states lies in shells that aren't named, such as most elements' outer s, or in no orbital, as between the atoms. Most metals' empty p shells aren't projected on, so their neighbours' counts and shares take in part of that weight.", "The d shell of Y is wide enough to take in part of the neighbours' states, so its weight in the filled states and at the Fermi level can be too high."], "values": {"filled_shells": {"Y 4d": {"electrons_per_atom": 2.5, "centre_eV": -1.8, "lower_mark_eV": -4.6, "upper_mark_eV": -0.3}, "Cu 3d": {"electrons_per_atom": 9.7, "centre_eV": -3.08, "lower_mark_eV": -3.2, "upper_mark_eV": -2.8}, "Zn 3d": {"electrons_per_atom": 9.9, "centre_eV": -7.23, "lower_mark_eV": -7.3, "upper_mark_eV": -7.1}}, "states_at_the_fermi_level_per_eV_per_atom": 0.84, "mean_states_per_eV_per_atom_in_ranges_from_the_fermi_level": {"−1.5 to 0 eV": 0.67, "−0.3 to 0 eV": 0.74, "0 to 0.3 eV": 0.98, "0 to 1.5 eV": 0.68}, "shares_at_the_fermi_level_percent": {"Y 4d": 72, "Cu 3d": 1, "Zn 3d": 1, "the rest": 25}, "states_at_the_fermi_level_per_eV_per_atom_of_its_element": {"Y 4d": 1.21, "Cu 3d": 0.14, "Zn 3d": 0.019}}, "structure": {"cell": {"a": 5.016, "b": 15.048, "c": 7.105}, "sites": [["Y", "4k", 0, 0, 0.2457], ["Y", "8n", 0, 0.3353, 0.2478], ["Cu", "2b", 0.5, 0, 0], ["Zn", "2c", 0.5, 0, 0.5], ["Zn", "4i", 0, 0.1696, 0], ["Zn", "4j", 0, 0.1681, 0.5]], "relaxed_in": "r²SCAN", "starting_structure": "a guess, made by putting other elements into a known structure and scaling its cell"}, "ground_state": {"method": "r²SCAN", "program": "our DFT code", "energy_above_hull_meV_per_atom": 8, "magnetic_order": "none"}, "notes_on_the_results": {"notes": ["Within 1.5 eV of the Fermi level the density of states, per eV and atom and averaged over about 0.1 eV, is highest (1.20) at the upper end of that range. Within 1.5 eV of the Fermi level it is lowest (0.17) at +0.90 eV."]}, "run_times": {"this_property": ["Our DFT code, r²SCAN single point with density of states (12 atoms, 320 k-points, 1,960-point k-mesh for the density of states): 86 s on 16 vCPUs (Intel Xeon)."]}}